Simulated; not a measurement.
{"formula": "Ag5TeSe4", "space_group": "P-1", "property": "Bader charges", "method": {"name": "r²SCAN, with Bader's analysis of the density", "program": "our DFT code", "known_error": "In our tests on over 100 crystals, our DFT code's and VASP's mean charges of an element differed by 0.01 e in the median, and by about 0.3 e at most, in perchlorates, where our DFT code's match a calculation with all the electrons."}, "notes": ["Sites are numbered by element in the order of the structure's list, and are given only where an element's atoms differ by 0.05 e or more.", "A Bader charge is not an oxidation state: in a salt it's usually smaller, and in an alloy it also counts how the atoms share the space.", "Our own script averages the atoms' charges, and gives any maximum of the density on a bond between two like atoms of a non-metal or metalloid to those atoms.", "Electrons between the atoms, as in an electride, count as an atom's unless the density has a maximum there.", "The values leave out spin–orbit coupling."], "caution": "The crystal's structure or ground state is in some doubt; see the notes after the results.", "values": {"mean_charges_e": {"Ag": 0.29, "Te": 0.62, "Se": -0.52}, "charges_of_unlike_sites_e": {"Ag1": 0.38, "Ag2": 0.27, "Ag3": 0.26}, "mean_basin_volumes_Å3": {"Ag": 21.0, "Te": 25.1, "Se": 26.8}}, "structure": {"cell": {"a": 4.468, "b": 6.684, "c": 8.197, "alpha": 76.31, "beta": 85.57, "gamma": 90.06}, "sites": [["Ag", "1a", 0, 0, 0], ["Ag", "2i", 0.1362, 0.7646, 0.393], ["Ag", "2i", 0.4158, 0.3757, 0.3776], ["Te", "1c", 0, 0.5, 0], ["Se", "2i", 0.0706, 0.8174, 0.6944], ["Se", "2i", 0.4131, 0.7332, 0.1171]], "relaxed_in": "r²SCAN", "starting_structure": "a calculated one from the Alexandria database"}, "ground_state": {"method": "r²SCAN", "program": "our DFT code", "energy_above_hull_meV_per_atom": 104, "magnetic_order": "none"}, "notes_on_the_results": {"notes": ["The remaining notes are on the crystal's structure and ground state.", "Started from a learned potential's guess instead, DFT relaxes the crystal into another form, with space group P-1 and 24.97 Å³ per atom, which is 18 meV per atom lower, and which the energy above the hull doesn't count."]}, "run_times": {"this_property": ["Our DFT code, r²SCAN single point with Bader charges (10 atoms, 360 k-points): 19 s on 16 vCPUs (AMD EPYC)."]}}